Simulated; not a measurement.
{"formula": "K2TbIO6", "space_group": "Fm-3m", "property": "band gap", "method": {"name": "HSE06, without phonons or spin–orbit coupling, but for the values that name the coupling", "program": "our DFT code", "known_error": "In our tests on crystals other than halides to which it gave 4 to 6 eV, HSE06 missed 14 measured band gaps by 0.4 eV on average, nearly always too narrow, and 28 edges of absorption by as much, either way."}, "notes": ["Real 4f levels can lie within the gap, and absorb light below it.", "The remaining notes are on the crystal's structure and ground state.", "Tb is calculated as trivalent, with its 4f electrons held in the core, so their moment and levels are left out. Its PAW file is pslibrary's, regenerated with an added f projector that was set by agreement with VASP.", "The ground state's values with spin–orbit coupling are our DFT code's without it, plus the changes that VASP finds in r²SCAN, since our DFT code can't add it with our PAW files that hold 4f electrons in the core."], "structure": {"cell": {"a": 8.25}, "sites": [["K", "8c", 0.25, 0.25, 0.25], ["Tb", "4a", 0, 0, 0], ["I", "4b", 0.5, 0.5, 0.5], ["O", "24e", 0.2723, 0, 0]], "relaxed_in": "r²SCAN", "starting_structure": "a calculated one from the Alexandria database"}, "values": {"band_gap_eV": 4.24, "gap_type": "indirect", "valence_top_at": "Γ", "conduction_bottom_at": "X", "least_direct_gap_eV": 4.27, "least_direct_gap_at": "X", "band_gap_with_spin_orbit_eV": 4.23, "least_direct_gap_with_spin_orbit_eV": 4.27}, "ground_state": {"method": "r²SCAN", "program": "our DFT code", "energy_above_hull_meV_per_atom": 0, "band_gap_eV": 3.08, "band_gap_with_spin_orbit_eV": 3.07, "magnetic_order_without_4f_moments": "none"}, "notes_on_the_results": {"notes": ["The gap with spin–orbit coupling is HSE06's, less the 0.01 eV that the coupling takes from the gap in VASP's r²SCAN on this structure. That is only an estimate. The least direct gap with it is estimated in the same way. The coupling can't be added in our DFT code, since our PAW files with 4f electrons in the core are only scalar-relativistic.", "The remaining notes are on the crystal's structure and ground state.", "Tb's filled 4f level can really lie above the anions' bands, and narrow the gap greatly. Tb₂O₃'s measured optical gap is 3.8 eV (quoted by Gillen et al., arXiv:1208.0503), while in our test HSE06 gave 5.1 with Tb's 4f shell frozen."]}, "run_times": {"this_property": ["Our DFT code, HSE06 single point (10 atoms, 4×4×4 k-mesh): 13 s on 16 vCPUs (Intel Xeon)."]}}